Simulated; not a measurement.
{"formula": "Ba2Pd6BSb", "space_group": "R-3m", "property": "optical response and colour of a metal", "method": {"name": "r²SCAN", "program": "dft", "known_error": "In our tests on 21 metals, its reflectance near 633 nm missed the measured one by 4 percentage points in the median, but by 19 to 28 in copper, TiN and AuAl₂, and in an earlier test by 38 in VN."}, "notes": ["The spectrum is that of independent particles, without local fields or spin–orbit coupling. The free electrons' damping isn't calculated, but taken as 0.1 eV. The transitions between bands are smeared by 0.1 eV, and their lifetimes, which would smooth peaks and dips, are left out.", "A reflectance is a flat surface's at normal incidence, and the colour is that of its mirror reflection in daylight. They and ε are means over polarisations. The film is free-standing and has that mean ε, and the sunlight is AM1.5G. The sphere is far smaller than the wavelength, and a value for a range is a mean over photon energy.", "The lowest plasmon is taken as the first energy at which ε₁ rises through zero with an ε₂ under 2, or under 5 if that zero is sharp. The strongest peak of energy loss can lie far higher. Over 8 eV ε₁ often grazes zero, so the plasmon can be many eV wide, and another zero could have counted. Its energy hasn't been tested against measurement."], "values": {"unscreened_plasma_energy_of_free_electrons_eV": 2.52, "least_unscreened_plasma_energy_over_polarisations_eV": 2.4, "polarisation_of_plasmon_and_onset": "along c", "lowest_plasmon_eV": 11.11, "interband_onset_eV": null, "reflectance_percent": {"450 nm": 40, "550 nm": 48, "633 nm": 52, "650 nm": 51}, "permittivity_at_633_nm": {"ε1": -0.23, "ε2": 18}, "interband_ε2": {"0.5 eV": 77, "0.75 eV": 41, "1 eV": 21, "1.25 eV": 12, "1.5 eV": 11, "2 eV": 17, "3 eV": 7.9, "5 eV": 5.4}, "plasmonic_quality_−ε1/ε2_at_633_nm": 0.01, "colour_CIELAB": {"L*": 75, "a*": 2, "b*": 9, "C*": 9}, "sunlight_absorbed_by_an_opaque_piece_percent": 49, "daylight_through_a_10_nm_film_percent": 36, "width_of_hyperbolic_range_eV": 0.0, "absorption_of_a_small_sphere_in_water_um2_per_um3": {"400 to 700 nm": 23, "700 to 1350 nm": 8.7}, "mean_interband_ε2_from_800_to_2500_nm": 28}, "structure": {"cell": {"a": 6.083, "c": 19.319}, "sites": [["Ba", "6c", 0, 0, 0.2245], ["Pd", "18h", 0.1588, 0.8412, 0.6119], ["B", "3a", 0, 0, 0], ["Sb", "3b", 0, 0, 0.5]], "relaxed_in": "r²SCAN", "starting_structure": "a calculated one from the Alexandria database"}, "ground_state": {"method": "r²SCAN", "program": "dft", "energy_above_hull_meV_per_atom": 34, "magnetic_order": "none"}, "notes_on_the_results": {"notes": ["The free electrons' plasma energy is 2.52 eV (2.4 across c and 2.7 along c). The plasmon is given for light polarised along c, where the crystal conducts best. That polarisation's ε₁ first rises through zero at 1.36 eV, but with an ε₂ of 7.2 that is too damped to count as a plasmon. The lowest zero that is sharp, or has little loss, is the plasmon at 11.11 eV.", "Up to 8 eV, the mean ε₂ of the transitions between bands has a local peak of 18 at 1.9 eV. For light polarised along c, the ε₂ of the transitions between bands is already over 1 at 0.3 eV, the lowest energy that is looked at, so no onset is given. A clear window, in which it stays under 1 just above the plasmon, is looked for only where the plasmon lies under 5 eV.", "At 633 nm, by axis, ε is −1.7 + 18i across c and 2.8 + 16i along c. Depending on the polarisation, it reflects 54% across c and 48% along c, a contrast of 6 points.", "Between 0.5 and 5 eV, a small sphere of it in water absorbs with its most prominent peak at 1.34 eV, where its cross-section for each volume is 13 μm² per μm³ and ε is −0.99 + 7.6i for the polarisation that absorbs most. By 5 eV that cross-section has risen further, to 65. The sphere's plasmon needs ε₁ near −3.5 and a small ε₂.", "From 1.91 eV to 3.20 eV, ε₁ is negative for one polarisation and positive for another, and that is the widest of several such stretches. But to count as hyperbolic it has to be larger in size than ε₂ in both, and no such range is 0.05 eV wide. Within that stretch it comes nearest at 2.36 eV, where ε is −2.5 + 9.2i across c and 3.2 + 12i along c."]}, "run_times": {"this_property": ["r²SCAN single point with independent-particle optics (10 atoms, 320 k-points, 174 bands, k·p interpolation between the k-points): 2.0 min on 4 vCPUs (AMD EPYC)."]}}